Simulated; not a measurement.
{"material": "amorphous Ta₁₀Te₉₀ oxide", "family": "optical oxide films and glasses", "design": {"base": "Te", "second": "Ta", "second_percent": 10, "third": null, "third_percent": 0, "fourth": null, "fourth_percent": 0}, "nominal_atomic_percent": {"O": 67.21, "Ta": 3.28, "Te": 29.51}, "method": "One cell of this glass, which learned potentials quenched from the melt and DFT then relaxed. One cell's values scatter about the glass's. Springs kept the hot anions from pairing. So fast a quench leaves more disorder than a real glass has, and the composition may really crystallise or unmix. VASP then calculated the cells in r²SCAN+rVV10 at one k-point, without spin. A cell counts as relaxed if no force is over 0.15 eV/Å. A learned potential proposes how the ions follow a strain or a field, and directions in which it slides are pinned. That can leave one cell's modulus a fifth too high. The moduli are Voigt's averages, an upper bound. Neighbours are counted within 1.32 times the cation's usual distance to its three nearest anions, and their means are over the cations. The mean bond length averages each kind of bond's median. The formation energy is from the elements' crystals and molecules, whose runs had their own cutoff and k-meshes, with no correction. The electrons' responses are plain r²SCAN's. The spectrum is of independent electrons on a finer mesh, with the empty bands raised by HSE06's shift. Tauc's line is fitted where α is 30,000 to 200,000 per cm, and no gap is given where it ends well below the cells' lowest transitions. The index is at 633 nm, from ε∞ in a finite field, with that spectrum's dispersion.", "check_against_measurements": {"summary": "Against measurements on dense films and bulk glasses of oxides and oxynitrides, this method's mean error, and its root-mean-square error in a change, were: density 1% low and 5% (45 cases); Young's modulus 18% low and 21% (29 cases); index 1% high and 3% (34 cases); dielectric constant κ 3% low and 37% (76 cases); Tauc gap 13% low and 23% (31 cases, and 1 with no value). Over amorphous materials of all sorts, they were 1% high and 2% for 50 bond lengths, and 1% high and 13% for 53 coordination numbers. No formation energy or thermal conductivity was compared.", "properties": {"density": {"bar": "met", "least_change_taken_as_resolved": "12%"}, "Young's modulus": {"bar": "missed, with an error in a change of 21% (23% among films), against a bar of 11% and 64% for predicting no change", "least_change_taken_as_resolved": "26%"}, "refractive index": {"bar": "missed, with an error in a change of 4.1% among films, against a bar of 3.5% and 19% for predicting no change", "least_change_taken_as_resolved": "7%"}, "dielectric constant κ": {"bar": "missed, with an error in a change of 37% (45% among films), against a bar of 15% and 90% for predicting no change", "least_change_taken_as_resolved": "57%"}, "Tauc gap": {"bar": "missed, with an error in a change of 23%, against a bar of 9% and 39% for predicting no change", "least_change_taken_as_resolved": "26%"}, "mean bond length": {"bar": "missed, with an error in a change of 2.7% among films, against a bar of 2% and 22% for predicting no change", "least_change_taken_as_resolved": "4%"}, "mean coordination number": {"bar": "missed, with an error in a change of 13% (15% among films), against a bar of 10% and 69% for predicting no change", "least_change_taken_as_resolved": "17%"}}}, "atoms_in_the_cell": {"O": 65, "Ta": 2, "Te": 30}, "density_g_per_cm3": 5.741, "youngs_modulus_gpa": 50.138, "mean_coordination": 4.406, "mean_bond_length_angstrom": 1.983, "formation_energy_ev_per_atom": -1.234, "bulk_modulus_gpa": 34.294, "shear_modulus_gpa": 19.954, "failures": [], "structure_from_the_learned_potential": {"cubic_cell_side_angstrom": 11.306, "positions_angstrom": {"O": [[11.305, 2.478, 3.163], [6.461, 9.356, 7.227], [0.181, 6.869, 5.878], [6.799, 1.013, 3.44], [8.899, 1.893, 2.188], [5.775, 4.022, 8.051], [9.04, 11.067, 7.919], [11.191, 1.546, 8.754], [6.976, 7.211, 4.78], [9.174, 5.479, 4.801], [8.832, 4.435, 0.638], [1.896, 10.778, 2.441], [5.46, 8.895, 9.785], [0.709, 3.536, 7.667], [1.384, 2.589, 0.806], [4.812, 2.674, 10.409], [0.732, 8.731, 1.587], [9.068, 2.005, 9.827], [8.761, 7.434, 6.793], [10.029, 6.656, 9.817], [2.521, 2.28, 9.206], [0.227, 0.252, 6.496], [3.176, 4.654, 7.476], [4.288, 1.865, 4.48], [1.187, 6.236, 8.261], [4.733, 1.853, 7.209], [9.031, 1.891, 4.7], [9.218, 7.005, 2.363], [1.29, 9.039, 7.2], [9.18, 10.72, 5.353], [3.898, 2.517, 1.608], [2.278, 4.22, 3.166], [6.573, 7.143, 2.283], [4.651, 5.457, 1.902], [5.643, 11.119, 0.711], [11.092, 3.94, 10.079], [9.197, 2.395, 7.128], [7.864, 10.92, 10.286], [5.566, 10.974, 5.479], [0.268, 9.864, 4.389], [3.25, 4.71, 0.003], [4.811, 0.47, 9.284], [3.797, 7.66, 7.498], [2.041, 11.181, 9.059], [2.739, 6.631, 4.597], [6.446, 3.075, 1.677], [6.142, 9.626, 3.289], [5.354, 5.966, 6.396], [1.341, 6.762, 10.894], [3.558, 8.5, 2.162], [10.576, 0.02, 1.313], [6.033, 4.717, 4.037], [3.334, 9.999, 11.079], [6.205, 4.794, 10.857], [3.765, 10.179, 7.306], [6.73, 6.745, 8.573], [0.257, 6.179, 3.452], [7.867, 9.214, 1.158], [3.379, 10.042, 4.562], [11.118, 9.151, 10.56], [10.056, 5.126, 7.523], [3.868, 7.26, 11.133], [6.744, 2.778, 5.529], [0.028, 4.93, 1.283], [8.386, 4.287, 9.231]], "Ta": [[9.998, 3.406, 8.494], [4.976, 3.865, 0.74]], "Te": [[1.518, 1.318, 7.728], [7.064, 8.6, 8.851], [9.882, 5.37, 2.956], [10.212, 0.949, 3.264], [7.735, 8.496, 3.072], [2.206, 2.46, 2.6], [8.282, 0.894, 6.262], [7.486, 11.11, 0.858], [4.775, 5.834, 8.149], [4.839, 9.212, 6.029], [7.796, 5.98, 6.061], [2.692, 8.981, 8.424], [1.32, 5.542, 4.963], [2.085, 9.073, 3.422], [2.697, 6.237, 0.98], [5.284, 6.358, 3.59], [10.797, 3.284, 0.559], [9.72, 0.25, 9.615], [7.981, 5.482, 10.641], [5.031, 0.113, 3.682], [4.923, 3.191, 5.764], [3.339, 0.851, 10.389], [0.861, 10.416, 0.713], [10.731, 6.921, 7.682], [5.834, 2.194, 8.789], [7.483, 2.835, 3.323], [10.89, 7.419, 0.055], [1.852, 4.539, 8.88], [10.862, 9.833, 6.107], [4.712, 8.923, 0.504]]}}, "structure_relaxed_by_dft": {"cubic_cell_side_angstrom": 11.479, "positions_angstrom": {"O": [[11.414, 2.402, 3.165], [6.528, 9.537, 7.211], [0.222, 6.83, 5.986], [6.756, 1.26, 3.498], [8.933, 2.001, 2.182], [5.733, 3.942, 8.17], [8.621, 11.414, 8.212], [11.436, 1.654, 9.112], [6.984, 7.38, 4.913], [9.185, 5.736, 4.737], [8.885, 4.222, 0.496], [1.947, 11.131, 2.404], [5.457, 9.014, 9.798], [0.682, 3.602, 7.819], [1.333, 2.697, 0.754], [4.779, 2.745, 10.582], [0.88, 8.975, 1.649], [9.204, 2.033, 9.94], [8.988, 7.512, 6.843], [10.143, 6.852, 10.035], [2.65, 2.243, 9.157], [0.014, 11.183, 7.593], [3.153, 4.799, 7.665], [4.283, 1.908, 4.687], [1.14, 6.266, 8.502], [5.134, 1.707, 7.387], [9.136, 1.926, 4.698], [9.217, 6.626, 2.072], [1.533, 9.016, 7.111], [9.657, 11.088, 5.663], [3.891, 2.659, 1.588], [2.159, 4.37, 3.022], [6.674, 7.19, 2.352], [4.718, 5.595, 1.908], [5.864, 11.015, 0.833], [11.135, 4.047, 10.256], [9.553, 2.308, 7.188], [8.046, 11.084, 10.785], [5.8, 11.132, 5.369], [0.72, 10.673, 4.81], [3.297, 4.903, 0.004], [4.917, 0.484, 9.558], [3.902, 7.7, 7.564], [2.15, 11.339, 9.209], [2.644, 6.8, 4.471], [6.454, 3.3, 1.748], [6.978, 9.882, 3.051], [5.305, 5.781, 6.483], [1.225, 6.702, 11.161], [3.757, 8.955, 2.256], [10.728, 11.423, 1.224], [6.117, 4.825, 4.09], [3.473, 10.256, 11.229], [6.288, 4.784, 10.947], [3.902, 10.309, 7.349], [6.723, 6.959, 8.457], [0.114, 6.253, 3.477], [8.325, 9.016, 1.119], [3.539, 10.456, 4.582], [11.428, 9.266, 10.736], [10.185, 5.162, 7.674], [3.704, 7.537, 11.314], [6.927, 2.984, 5.724], [11.275, 4.855, 1.341], [8.484, 4.285, 9.269]], "Ta": [[10.185, 3.38, 8.634], [4.998, 4.002, 0.737]], "Te": [[1.389, 1.203, 7.96], [7.048, 8.777, 8.871], [10.042, 5.234, 2.983], [10.196, 1.005, 3.275], [8.115, 8.296, 2.989], [2.155, 2.593, 2.511], [8.482, 0.932, 6.363], [7.672, 10.894, 1.301], [4.775, 5.98, 8.239], [4.984, 9.499, 5.975], [7.924, 6.153, 6.087], [2.84, 9.078, 8.425], [1.33, 5.629, 4.891], [2.218, 9.514, 3.398], [2.686, 6.41, 0.966], [5.364, 6.43, 3.615], [10.828, 3.239, 0.481], [9.614, 0.187, 9.806], [8.098, 5.387, 10.745], [4.952, 0.43, 3.782], [5.161, 3.312, 6.212], [3.35, 0.907, 10.507], [0.85, 10.598, 0.655], [10.905, 6.914, 7.752], [5.947, 2.158, 9.097], [7.527, 2.988, 3.348], [11.012, 7.573, 0.059], [1.829, 4.559, 9.021], [11.261, 9.925, 6.219], [4.777, 9.142, 0.492]]}}, "run_times": ["melt and quench on the learned potential PET-MAD-S 1.6 (with VASP's single points, to correct its pressure), 6 runs (97 to 101 atoms): 5,654 to 10,094 s each on 4 vCPUs (AMD EPYC).", "r²SCAN+rVV10 relaxation in VASP, 6 runs (97 to 101 atoms): 567 to 1,768 s each on 16 vCPUs (AMD EPYC).", "r²SCAN response to a field in VASP, 3 runs (97 to 101 atoms): 1,689 to 1,845 s each on 16 vCPUs (AMD EPYC, Intel Xeon).", "r²SCAN+rVV10 force constants in VASP, 3 runs (97 to 101 atoms): 806 to 1,079 s each on 16 vCPUs (AMD EPYC).", "r²SCAN+rVV10 elastic constants in VASP, 5 runs (97 to 101 atoms): 769 to 1,784 s each on 16 vCPUs (AMD EPYC).", "HSE06 levels in VASP, 3 runs (97 to 101 atoms): 194 to 310 s each on 16 vCPUs (AMD EPYC).", "r²SCAN optical spectrum in VASP, 3 runs (97 to 101 atoms): 593 to 973 s each on 16 vCPUs (AMD EPYC)."]}